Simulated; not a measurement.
{"formula": "ErCo2Ge2", "space_group": "I4/mmm", "property": "relaxed structure and formation energy", "method": {"name": "r²SCAN", "program": "our DFT code", "known_error": "On magnetic metals in our tests, it missed measured formation enthalpies by 0.08 eV per atom and volumes by 2% on average. Its competing phases and elements may have used one too. Put on one zero, their energies agreed within 0.13 meV per atom in nine of ten, but about one magnetic run in fifty ended in another state."}, "notes": ["A learned potential took the relaxation's first steps, and DFT finished it. No distortion of lower symmetry was looked for, except any that an order of spins or orbitals brings, so the crystal may be unstable against one.", "The hull is built from a list of measured and predicted phases of these elements, in the same method. Most of those were relaxed by a learned potential and then loosely by DFT, which in a few left the potential's cell as it was.", "The states at the Fermi level are averaged over about 0.1 eV.", "The formation energy is relative to hcp Er (taken without spin, though weak 5d moments would lower it by about 20 meV per atom), ferromagnetic fcc Co (lower in r²SCAN than its usual form) and diamond Ge.", "Our list of phases has no other structure of this formula, so none was compared.", "Er is calculated as trivalent, with its 4f electrons held in the core, so their moment and levels are left out. Its PAW file is pslibrary's, regenerated with an added f projector that was set by agreement with VASP.", "Holding 4f in the core leaves false steps in formation energy from one lanthanide to the next. The energy above the hull mostly cancels these steps. r²SCAN puts the magnetic metals Cr, Fe and Co too low in energy beside many of their compounds, so one that has been made can seem unstable, most of all where that element is among its competing phases. In our tests, the formation energies of CoSb, Co₂P, Zr₂Co, HfCo₂, FeGe, FeSi and Cr₃Si lay about 0.1 to 0.2 eV per atom above measured ones, but those of Pt's alloys with Cr or Fe (CrPt₃, FePt, FePt₃ and Fe₃Pt) lay about as far below. A frozen 4f shell overstates the lanthanides' contraction. In our r²SCAN tests against measured cells, insulators' volumes were typically 2% too large with Pr or Nd and 1 to 2% too small with Dy to Tm, against 0.5% too large with Y, La or Lu.", "r²SCAN can give a metal moments that are too large, or that the real one lacks, and can choose the wrong order."], "caution": "Some of these results are doubtful; see the notes after them.", "values": {"formation_energy_eV_per_atom": -0.552, "energy_above_hull_meV_per_atom": 0, "band_gap_eV": 0.0, "states_at_fermi_level_per_eV_per_atom": 0.47, "unenhanced_sommerfeld_coefficient_mJ_per_K2_per_mol_of_atoms": 1.12, "density_g_per_cm3": 9.24, "volume_Å3_per_atom": 15.48, "magnetic_order_without_4f_moments": "antiferromagnetic", "kind_of_order_is_decided_in_this_method": true, "net_moment_without_4f_moments_μB_per_formula_unit": 0.0, "dimensions_of_bonding": 3, "is_polar": false, "nearest_neighbours_Å": {"Co–Ge": 2.31, "Er–Ge": 3.08}, "neighbours": {"Er": "8 Ge at 3.08 Å and 8 Co at 3.15 Å [2 more Ge at 3.63 Å]", "Co": "4 Ge at 2.31 Å, 4 Co at 2.81 Å and 4 Er at 3.15 Å", "Ge": "4 Co at 2.31 Å, 1 Ge at 2.53 Å and 4 Er at 3.08 Å [1 more Er at 3.63 Å]"}, "shortest_distances_of_other_pairs_Å": {"Er–Er": 3.98}, "lowest_mixture_of_other_formulas": [{"formula": "Er2Co3Ge5", "space_group": "C2/c", "share_of_atoms": 0.571, "formation_energy_eV_per_atom": -0.525, "structure_is_from": "the Materials Project"}, {"formula": "Er3Co2Ge4", "space_group": "C2/m", "share_of_atoms": 0.257, "formation_energy_eV_per_atom": -0.729, "structure_is_from": "the Materials Project"}, {"formula": "Co", "share_of_atoms": 0.171}], "energy_above_that_mixture_meV_per_atom": -64}, "structure": {"cell": {"a": 3.976, "c": 9.79}, "sites": [["Er", "2a", 0, 0, 0], ["Co", "4d", 0, 0.5, 0.25], ["Ge", "4e", 0, 0, 0.3706]], "relaxed_in": "r²SCAN", "before_relaxation": {"source": "a calculated one from the Materials Project", "space_group": "I4/mmm", "cell": {"a": 3.905, "c": 10}, "sites": [["Er", "2a", 0, 0, 0], ["Co", "4d", 0, 0.5, 0.25], ["Ge", "4e", 0, 0, 0.3726]]}}, "measured": ["The measured magnetic order of its Er atoms is antiferromagnetic, on a polycrystal, at low temperature (quoted by Kong et al., arXiv:1311.3321, 2013). The calculation holds the 4f electrons of Er in the core, and so leaves out their moments.", "The measured Néel temperature of its Er atoms is 4.5 K, by heat capacity, on a single crystal (Kong et al., arXiv:1311.3321, 2013). The calculation holds the 4f electrons of Er in the core, and so leaves out their moments.", "The measured direction of the moments of its Er atoms is in the basal plane, on a polycrystal (quoted by Kong et al., arXiv:1311.3321, 2013). The calculation holds the 4f electrons of Er in the core, and so leaves out their moments.", "A real order can be non-collinear, or repeat over a longer distance than any of the few arrangements that are calculated."], "notes_on_the_results": {"notes": ["The relaxed crystal is itself among the listed phases, one from the Materials Project, and the Materials Project or the COD lists a sample in its space group.", "In its magnetic order, a distortion strains the crystal by up to 1.2%, which is averaged out in the structure that is given."]}, "run_times": {"relaxation_and_ground_state": ["The learned potential PET-OMat, first guess at the structure, which DFT may not use (5 atoms): 7 s on 4 vCPUs (Intel Xeon).", "Our DFT code, r²SCAN single point, 20 runs: from 4 s (5 atoms, 400 k-points, light settings) to 41 s (10 atoms, 288 k-points, spin-polarised, light settings) on 4 vCPUs, summing to 5.5 min.", "Our DFT code, r²SCAN single point, 2 runs (10 atoms, 200 k-points, spin-polarised, light settings): 3 s each on one H100 GPU.", "Our DFT code, r²SCAN single point, 3 runs (10 atoms, spin-polarised): from 7 s to 25 s (both of those: 200 k-points, light settings) on 16 vCPUs, summing to 46 s.", "Our DFT code, r²SCAN relaxation, 4 runs: from 8 s (5 atoms, 512 k-points, 6 steps) to 82 s (10 atoms, 256 k-points, spin-polarised, 9 steps) on 4 vCPUs, summing to 2.2 min.", "Our DFT code, r²SCAN relaxation, 2 runs (spin-polarised): 15 s (5 atoms, 1,125 k-points, 5 steps) and 23 s (10 atoms, 600 k-points, 4 steps) on 16 vCPUs (AMD EPYC).", "Our DFT code, r²SCAN single point (5 atoms, 400 k-points, spin-polarised, light settings): 14 s on 4 vCPUs (Intel Xeon 6975P-C).", "Our DFT code, r²SCAN single point (10 atoms, 200 k-points, spin-polarised, light settings): 33 s on 16 vCPUs (Intel Xeon).", "Our DFT code, r²SCAN single point with band energies (10 atoms, 600 k-points, bands at 252 k-points, spin-polarised): 50 s on 16 vCPUs (Intel Xeon).", "Together these used 77 vCPU-minutes and 7 s of an H100."]}}